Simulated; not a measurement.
{"formula": "CoCl3F4", "space_group": "P-1", "property": "electric field gradients and quadrupole couplings", "method": {"name": "r²SCAN+U+rVV10 (U = 2.3 eV on Co)", "program": "dft", "known_error": "In our tests on 74 crystals, none a known magnet or with a U, 83 quadrupole couplings lay typically 10% from the measured ones, but small ones can be far off, and in four salts with nearly degenerate d orbitals Fe's Mössbauer splittings were mostly 1.6 to 3 times too large."}, "notes": ["The gradients are for atoms at rest. Vzz is the tensor's principal value of largest size. A coupling is the size of eQVzz/h, for the isotope's tabulated quadrupole moment Q (Stone, IAEA, INDC(NDS)-0833, 2021). A site's number counts its element's sites in the structure's order.", "The gradients are those of the magnetic state, whose order, uneven filling of the orbitals or slight distortion can give a site a gradient or an asymmetry that the structure's symmetry forbids. Where it makes a site's atoms differ, the largest is given. An NQR line leaves out the hyperfine field of that order, which would split it.", "The remaining notes are on the crystal's structure and ground state.", "r²SCAN+U+rVV10 can choose the wrong magnetic order, or give one to a crystal that really has none."], "caution": "Some of these results are doubtful; see the notes after them.", "structure": {"cell": {"a": 3.861, "b": 9.122, "c": 9.505, "alpha": 60.47, "beta": 92.78, "gamma": 88.34}, "sites": [["Co", "2i", -0.0354, 0.0181, 0.3262], ["Cl", "2i", 0.3324, 0.4094, 0.0369], ["Cl", "2i", 0.43, 0.6, 0.6223], ["Cl", "2i", 0.3074, 0.6175, 0.3032], ["F", "2i", 0.0739, 0.7903, 0.8805], ["F", "2i", 0.0283, 0.8466, 0.5685], ["F", "2i", -0.041, 0.8506, 0.2801], ["F", "2i", 0.5351, 0.9757, 0.6695]], "relaxed_in": "r²SCAN+U+rVV10 (U = 2.3 eV on Co)", "starting_structure": "a calculated one from the Alexandria database"}, "values": {"sites": {"Co": {"Vzz_1e21_V_per_m2": 17.8, "asymmetry": 0.1, "isotope": "59Co", "quadrupole_coupling_size_MHz": 181, "highest_NQR_line_MHz": 38.8}, "Cl1": {"Vzz_1e21_V_per_m2": 41.3, "asymmetry": 0.78, "Vzz_axis": "towards a neighbouring Cl", "isotope": "35Cl", "quadrupole_coupling_size_MHz": 81.6, "highest_NQR_line_MHz": 44.7}, "Cl2": {"Vzz_1e21_V_per_m2": 46.0, "asymmetry": 0.51, "Vzz_axis": "towards a neighbouring Cl", "isotope": "35Cl", "quadrupole_coupling_size_MHz": 90.8, "highest_NQR_line_MHz": 47.4}, "Cl3": {"Vzz_1e21_V_per_m2": 48.4, "asymmetry": 0.46, "Vzz_axis": "towards a neighbouring Cl", "isotope": "35Cl", "quadrupole_coupling_size_MHz": 95.7, "highest_NQR_line_MHz": 49.5}, "F1": {"Vzz_1e21_V_per_m2": 7.19, "asymmetry": 0.43}, "F2": {"Vzz_1e21_V_per_m2": -8.09, "asymmetry": 0.73}, "F3": {"Vzz_1e21_V_per_m2": 9.82, "asymmetry": 0.15}, "F4": {"Vzz_1e21_V_per_m2": 14.5, "asymmetry": 0.26}}}, "ground_state": {"method": "r²SCAN+U+rVV10", "program": "dft", "energy_above_hull_meV_per_atom": 63, "magnetic_order": "antiferromagnetic"}, "notes_on_the_results": {"notes": ["By Löwdin's projections, Cl1's p orbital along the axis of Vzz holds 1.12 electrons, and the two across it 1.81 each on average; Cl2's p orbital along the axis of Vzz holds 1.10 electrons, and the two across it 1.85 each on average; Cl3's p orbital along the axis of Vzz holds 1.07 electrons, and the two across it 1.86 each on average. These counts move charge from anions to cations, so they compare only between sites with like neighbours, and to about 0.03 electron. In our tests such counts followed large changes of a gradient, but not always those of about 10%.", "At Co, F1, F2, F3 and F4, a coarser mesh of k-points may change the gradient by up to a quarter, or by 0.04 × 10²¹ V/m² where it is small.", "The remaining notes are on the crystal's structure and ground state.", "The crystal's relaxation moved far from the starting structure.", "The electrons with a U may settle in several states, and this is the lowest that a search found in this cell.", "The crystal comes out as a metal with its U, which suits insulators: a U favours moments, and an order of charges or orbitals that would open a gap can be missed."]}, "run_times": {"this_property": ["r²SCAN+U+rVV10 single point with electric field gradients, 2 runs (32 atoms, spin-polarised): 76 s (120 k-points) and 2.2 min (210 k-points) on 16 vCPUs (AMD EPYC).", "r²SCAN+U+rVV10 single point (32 atoms, 200 k-points, spin-polarised): 4.3 min on 16 vCPUs (AMD EPYC).", "Together these used 2.1 vCPU-hours."]}}